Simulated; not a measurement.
{"formula": "Y2Pd2Cu15", "space_group": "R-3m", "property": "orbital make-up of the electronic states", "method": {"name": "r²SCAN, with Löwdin's projections of the states", "program": "our DFT code", "known_error": "In our tests on 61 crystals, our DFT code and VASP agreed within 0.05 eV on a centre and 1 point on a share nine times in ten, but another choice of orbitals often changes a share by 10 to 60% of itself, and typically moves a centre by 0.1 eV, or by 0.3 for an early metal's d and 0.7 for a metal's p."}, "notes": ["Our DFT code projects the states on free atoms' orbitals, made orthogonal by Löwdin's method, and our own script averages over energy, so counts and shares are approximate.", "A shell's centre is the mean energy of the middle 80% of its filled states, over all its element's atoms, and its marks are the means around their 10% and 90% points. Its count includes its share of the bonds, so a formally empty shell has one too.", "Energies are from the Fermi level, and states are counted down to −12 eV, or −17 for Y 4d. A shell may have gaps between its marks, so its centre is a mean and needn't be a level. Weight in a distant band can pull a mark far out, and the centre too.", "Densities of states are of both spins, and are converged to about 5%, except beside narrow peaks and in dips. Those at the Fermi level are averaged over about 0.1 eV, so beside a steep edge they take in its tail.", "The d shell of Y is wide enough to take in part of the neighbours' states, so its weight in the filled states and at the Fermi level can be too high."], "caution": "Some of these results are doubtful; see the notes after them.", "structure": {"cell": {"a": 8.567, "c": 12.295}, "sites": [["Y", "6c", 0, 0, 0.3388], ["Pd", "6c", 0, 0, 0.1065], ["Cu", "9d", 0.5, 0, 0.5], ["Cu", "18f", 0.2959, 0, 0], ["Cu", "18h", 0.1647, 0.8353, 0.4863]], "relaxed_in": "r²SCAN", "starting_structure": "a calculated one from the Alexandria database"}, "values": {"filled_shells": {"Y 4d": {"electrons_per_atom": 2.1, "centre_eV": -2.98, "lower_mark_eV": -5.7, "upper_mark_eV": -0.4}, "Pd 4d": {"electrons_per_atom": 9.5, "centre_eV": -3.21, "lower_mark_eV": -5.2, "upper_mark_eV": -1.5}, "Cu 3d": {"electrons_per_atom": 9.8, "centre_eV": -3.11, "lower_mark_eV": -4.5, "upper_mark_eV": -1.9}}, "states_at_the_fermi_level_per_eV_per_atom": 0.34, "mean_states_per_eV_per_atom_in_ranges_from_the_fermi_level": {"−1.5 to 0 eV": 0.39, "−0.3 to 0 eV": 0.35, "0 to 0.3 eV": 0.4, "0 to 1.5 eV": 0.43}, "shares_at_the_fermi_level_percent": {"Cu 3d": 24, "Y 4d": 19, "Pd 4d": 6, "the rest": 52}, "states_at_the_fermi_level_per_eV_per_atom_of_its_element": {"Y 4d": 0.62, "Pd 4d": 0.19, "Cu 3d": 0.1}}, "ground_state": {"method": "r²SCAN", "program": "our DFT code", "energy_above_hull_meV_per_atom": 31, "magnetic_order": "none"}, "notes_on_the_results": {"notes": ["Within 1.5 eV of the Fermi level the density of states, per eV and atom and averaged over about 0.1 eV, is highest (0.73) at the lower end of that range. Within 1.5 eV of the Fermi level it is lowest (0.32) at −0.90 eV.", "The rest of the states lies in shells that aren't named, such as most elements' outer s, or in no orbital, as between the atoms. At the Fermi level it is so large that the named shells are a poor description. Most metals' empty p shells aren't projected on, so their neighbours' counts and shares take in part of that weight."]}, "run_times": {"this_property": ["Our DFT code, r²SCAN single point with density of states (19 atoms, 6×6×6 k-mesh, 11×11×11 k-mesh for the density of states): 78 s on 16 vCPUs (Intel Xeon)."]}}